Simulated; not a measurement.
{"formula": "MgVFe4", "space_group": "F-43m", "property": "optical response and colour of a metal", "method": {"name": "r²SCAN", "program": "dft", "known_error": "In our tests on 21 metals, its reflectance near 633 nm missed the measured one by 4 percentage points in the median, but by 19 to 28 in copper, TiN and AuAl₂, and in an earlier test by 38 in VN."}, "notes": ["The spectrum is that of independent particles, without local fields or spin–orbit coupling. The free electrons' damping isn't calculated, but taken as 0.1 eV. The transitions between bands are smeared by 0.1 eV, and their lifetimes, which would smooth peaks and dips, are left out.", "A reflectance is a flat surface's at normal incidence, and the colour is that of its mirror reflection in daylight. They and ε are means over polarisations. The film is free-standing and has that mean ε, and the sunlight is AM1.5G. The sphere is far smaller than the wavelength, and a value for a range is a mean over photon energy. The dip is the lowest clear local minimum from 390 to 750 nm, and its place is only rough.", "These are the figures of the magnetic order that is given, and can change much with that order. The plasma energy and colour can be far off if the moments are false.", "The lowest plasmon is taken as the first energy at which ε₁ rises through zero with an ε₂ under 2, or under 5 if that zero is sharp. The strongest peak of energy loss can lie far higher. Over 8 eV ε₁ often grazes zero, so the plasmon can be many eV wide, and another zero could have counted. Its energy hasn't been tested against measurement.", "The remaining notes are on the crystal's structure and ground state.", "r²SCAN puts the magnetic metals Cr, Fe and Co too low in energy beside many of their compounds, so one that has been made can seem unstable, most of all where that element is among its competing phases.", "r²SCAN can give a metal moments that are too large, or that the real one lacks, and can choose the wrong order."], "values": {"unscreened_plasma_energy_of_free_electrons_eV": 3.92, "lowest_plasmon_eV": 11.87, "interband_onset_eV": null, "reflectance_percent": {"450 nm": 60, "550 nm": 56, "633 nm": 60, "650 nm": 59}, "permittivity_at_633_nm": {"ε1": -3.3, "ε2": 25}, "dip_in_reflectance": {"wavelength_nm": 490, "reflectance_percent": 55}, "interband_ε2": {"0.5 eV": 41, "0.75 eV": 77, "1 eV": 52, "1.25 eV": 45, "1.5 eV": 25, "2 eV": 24, "3 eV": 16, "5 eV": 6.0}, "plasmonic_quality_−ε1/ε2_at_633_nm": 0.13, "colour_CIELAB": {"L*": 80, "a*": 3, "b*": -1, "C*": 3}, "sunlight_absorbed_by_an_opaque_piece_percent": 37, "daylight_through_a_10_nm_film_percent": 20, "absorption_of_a_small_sphere_in_water_um2_per_um3": {"400 to 700 nm": 13, "700 to 1350 nm": 4.3}, "mean_interband_ε2_from_800_to_2500_nm": 52}, "structure": {"cell": {"a": 6.852}, "sites": [["Mg", "4a", 0, 0, 0], ["V", "4c", 0.25, 0.25, 0.25], ["Fe", "16e", 0.6258, 0.6258, 0.6258]], "relaxed_in": "r²SCAN", "starting_structure": "a calculated one from the Alexandria database"}, "ground_state": {"method": "r²SCAN", "program": "dft", "energy_above_hull_meV_per_atom": 116, "magnetic_order": "ferrimagnetic"}, "notes_on_the_results": {"notes": ["The mean ε₁ first rises through zero at 0.43 eV, but with an ε₂ of 49 that is too damped to count as a plasmon. The lowest zero that is sharp, or has little loss, is the plasmon at 11.87 eV.", "Up to 8 eV, the mean ε₂ of the transitions between bands has a local peak of 80 at 0.7 eV. It is already over 1 at 0.3 eV, the lowest energy that is looked at, so no onset is given. A clear window, in which it stays under 1 just above the plasmon, is looked for only where the plasmon lies under 5 eV.", "The absorption of a small sphere of it in water has no strong, clear peak between 0.5 and 5 eV, but rises to 89 μm² per μm³ by 5 eV. The sphere's plasmon needs ε₁ near −3.5 and a small ε₂."]}, "run_times": {"this_property": ["r²SCAN single point with independent-particle optics (6 atoms, 10×10×10 k-mesh, 99 bands, k·p interpolation between the k-points, spin-polarised): 68 s on 4 vCPUs (AMD EPYC)."]}}